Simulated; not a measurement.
{"formula": "Li2GaH5", "space_group": "I4_1/amd", "property": "Bader charges", "method": {"name": "r²SCAN, with Bader's analysis of the density", "program": "our DFT code", "known_error": "In our tests on over 100 crystals, our DFT code's and VASP's mean charges of an element differed by 0.01 e in the median, and by about 0.3 e at most, in perchlorates, where our DFT code's match a calculation with all the electrons."}, "notes": ["Sites are numbered by element in the order of the structure's list, and are given only where an element's atoms differ by 0.05 e or more.", "A Bader charge is not an oxidation state: in a salt it's usually smaller, and in an alloy it also counts how the atoms share the space.", "Our own script averages the atoms' charges, and gives any maximum of the density on a bond between two like atoms of a non-metal or metalloid to those atoms.", "The remaining notes are on the crystal's structure and ground state.", "The gap in r²SCAN is typically 20 to 30% too narrow, by our tests."], "structure": {"origin_choice": 2, "cell": {"a": 5.344, "c": 11.648}, "sites": [["Li", "8c", 0, 0, 0], ["Ga", "4b", 0, 0.25, 0.375], ["H", "4a", 0, 0.75, 0.125], ["H", "16h", 0, 0.0075, 0.2974]], "relaxed_in": "r²SCAN", "starting_structure": "a calculated one from the Alexandria database"}, "values": {"mean_charges_e": {"Li": 0.89, "Ga": 1.15, "H": -0.59}, "charges_of_unlike_sites_e": {"H1": -0.83, "H2": -0.53}, "mean_basin_volumes_Å3": {"Li": 3.7, "Ga": 15.7, "H": 12.0}}, "ground_state": {"method": "r²SCAN", "program": "our DFT code", "energy_above_hull_meV_per_atom": 31, "magnetic_order": "none"}, "run_times": {"this_property": ["Our DFT code, r²SCAN single point with Bader charges (16 atoms, 245 k-points): 13 s on 4 vCPUs (Intel Xeon)."]}}